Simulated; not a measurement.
{"formula": "Na3Sn2ClF6", "space_group": "R-3c", "property": "point defect", "of": {"defect": "O on F's site"}, "method": {"name": "r²SCAN supercell at one k-point, searched from several starting structures in PBEsol, relaxed in VASP, given its energies by single points in our DFT code, corrected for its size, and set against HSE06's band edges", "program": "VASP 6.6.1 for the supercells' structures, with our DFT code for their energies, our DFT code for the band edges and the permittivity, and pydefect 0.10.1 for the correction", "known_error": "Twenty-four acceptors' levels were 0.26 eV from measured ones on average, and mostly too deep; formation energies were 0.5 eV off for Schottky and Frenkel pairs, nearly all in halides, and a like calculation of neutral oxygen vacancies was 0.8 eV off. All those tests but the oxygen vacancies' had VASP's energies for the supercells, and not our DFT code's. The cells weren't relaxed again in our DFT code, which would usually change the energies only slightly."}, "notes": ["Charges from +1 to −1 were calculated, in a supercell of 72 atoms whose images lie 9.9 Å apart. There, at one mean-value k-point, away from Γ, VASP relaxed ten defect structures with PBEsol, and then, with r²SCAN, the best at each charge that the defect held. A relaxation stops, often at its first step in the second functional, once it is predicted to gain under 4 meV more in the first or 8 meV in the second, and that gain is counted. One that runs out of steps may have up to 50 meV left. The size correction (after Kumagai and Oba) uses a static permittivity of 6.1 to 13.3 by axis.", "The remaining notes are on the crystal's structure and ground state.", "The gap of a halide in r²SCAN is typically 25 to 35% too narrow, by our tests."], "caution": "Some of these results are doubtful; see the notes after them.", "values": {"host_band_gap_eV": 4.23, "stable_charges": [-1], "further_charges_may_be_stable": true, "transition_levels": [], "formation_energy_with_fermi_level_at_valence_band_top_eV": {"-1": 3.96}, "formation_energy_with_fermi_level_in_mid_gap_eV": 1.84, "growth_for_these_energies": {"favours_the_defect": "most", "chemical_potentials_from_elements_at_0_K_eV": {"O": -2.69, "F": -3.6}, "in_equilibrium_with": ["solid NaCl from the Materials Project", "solid NaF from the Materials Project", "solid SnO₂ from the Materials Project"]}}, "structure": {"cell": {"a": 5.722, "c": 42.993}, "sites": [["Na", "6b", 0, 0, 0], ["Na", "12c", 0, 0, 0.1844], ["Sn", "12c", 0, 0, 0.1081], ["Cl", "6a", 0, 0, 0.25], ["F", "36f", 0.0434, 0.418, 0.3069]], "relaxed_in": "r²SCAN", "starting_structure": "a calculated one from the Materials Cloud three-dimensional crystals database, as copied in the data set Massive Atomic Diversity"}, "ground_state": {"method": "r²SCAN", "program": "our DFT code", "energy_above_hull_meV_per_atom": 0, "magnetic_order": "none"}, "notes_on_the_results": {"notes": ["Aligned by the mean electrostatic potential, HSE06's valence-band top lies 0.42 eV below r²SCAN's, and its conduction-band bottom 0.16 eV above r²SCAN's, whose gap is 3.65 eV with the supercell's settings. These values leave out spin–orbit coupling, which narrows the ground state's gap by 0.02 eV. Unless it is said below, a deep level stays put while those edges move, so its depth changes by that edge's shift.", "The formation energies and levels are from single points in our DFT code with r²SCAN, at the same k-point, on the structures that VASP relaxed: the perfect cell's and the defect's at charges of +1, 0 and −1. The elements' energies are our DFT code's too, as the chemical potentials are. The structures, the spins, the orbitals that decide which states count and the relaxation that follows a capture are VASP's. So are r²SCAN's own gap and band edges above.", "At a charge of −1, it has 1 Sn at 1.93 Å and 3 Na at 2.21 to 2.34 Å, where F had 1 Sn at 2.08 Å and 3 Na at 2.27 to 2.45 Å. At a charge of +1, it has 1 Sn at 1.89 Å and 3 Na at 2.19 to 2.40 Å, where F had 1 Sn at 2.08 Å and 3 Na at 2.27 to 2.45 Å, and 3 Cl atoms have moved 1.1 to 1.4 Å off their sites.", "The following capture's numbers are only for information, and aren't settled, since the energy of one of its two charges isn't. At a charge of 0 the defect can capture an electron from the conduction-band bottom, which frees 2.82 eV. The atoms then move, by 9.8 amu^½ Å in mass-weighted distance, and give 1.62 eV to phonons, so the emission peaks at 1.20 eV. Of that relaxation, 0.34 eV is the correction for the cell's size, mostly for the ions' polarisation beyond it. The motion and its forces are only those within the cell. By the forces that set off that motion, the phonons' mean energy is 29 meV, and so the Huang–Rhys factor is 55. That makes the band 0.51 eV wide at half its height in the cold, and 0.72 eV at 300 K. The two states' parabolas cross 0.22 eV up, which is the classical barrier to capture without light. Any error in HSE06's gap passes into these energies. This capture is at the level (0/−1), 1.41 eV above the valence-band top and 2.82 eV below the conduction-band bottom. That isn't among the levels above, since the state at a charge of 0 misses being stable by 0.40 eV where it comes nearest. In that state, with one unpaired electron and 68% of the atoms' spin on one Sn and one O, it has 1 Sn at 1.93 Å and 3 Na at 2.20 to 2.41 Å, where F had 1 Sn at 2.08 Å and 3 Na at 2.27 to 2.45 Å, and one Cl atom has moved 0.8 Å towards the defect's site.", "At a charge of +1, but for the move of the valence-band top to HSE06's, holes are bound hardly more deeply than in the perfect crystal, if at all, and may lie on the host. So that charge isn't counted. Whether a charge more positive than −1 is stable isn't known, since that turns on an energy that this method can't give.", "These numbers aren't settled, and are only for information. With the Fermi level at the valence-band top, the formation energy came out at 0.33 eV at a charge of +1 and 2.54 eV at 0. Counted from the valence-band top, the runs put the level (+1/−1) at 1.82 eV.", "Cl₂, F₂ and O₂ are taken as no richer than at 1000 K and 1 bar, and all else is at 0 K. With the Fermi level less than 0.27 eV below the conduction-band bottom its energy is below zero, so it would form until it had pushed the Fermi level back.", "Only the nearest neighbours are listed, so longer bonds may be left out. HSE06 often makes so wide a gap too narrow, by a few tenths of an eV or, in the widest, by over 2 eV, so levels may lie further from one edge or both than is given, and one just inside the true gap may be missed. The edges' error also passes into the formation energies of charged states, and of those with a shallow or localised carrier."]}, "run_times": {"this_property": ["Our DFT code, r²SCAN single point (24 atoms, 32 k-points): 11 s on 4 vCPUs (AMD EPYC).", "Our DFT code, HSE06 single point with band energies (24 atoms, 16 k-points, bands at 2 k-points): 75 s on 16 vCPUs (AMD EPYC).", "Our DFT code, r²SCAN single point with band energies (24 atoms, 50 k-points, bands at 4 k-points): 13 s on 4 vCPUs (AMD EPYC).", "Our DFT code, r²SCAN DFPT Γ-point phonons, permittivity and Born charges with their ground state (24 atoms, 32 k-points, further k-points of its own for the field's response): 70 s on 16 vCPUs (AMD EPYC).", "pydefect, finite-size charge corrections, 12 runs: 2 to 5 s each on 4 vCPUs (Intel Xeon), summing to 36 s.", "Our DFT code, r²SCAN single point, 4 runs (72 atoms, 1 k-point): from 25 s (charged cell) to 55 s (spin-polarised) on 4 vCPUs (Intel Xeon), summing to 2.5 min.", "Its runs, timed or not, include those on the perfect crystal, and any on an element, but not those behind its hull of competing phases."]}}